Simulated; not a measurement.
{"formula": "Y4RhPd3", "space_group": "Pmm2", "property": "Bader charges", "method": {"name": "r²SCAN, with Bader's analysis of the density", "program": "our DFT code", "known_error": "In our tests on over 100 crystals, our DFT code's and VASP's mean charges of an element differed by 0.01 e in the median, and by about 0.3 e at most, in perchlorates, where our DFT code's match a calculation with all the electrons."}, "notes": ["A Bader charge is not an oxidation state: in a salt it's usually smaller, and in an alloy it also counts how the atoms share the space.", "Our own script averages the atoms' charges, and gives any maximum of the density on a bond between two like atoms of a non-metal or metalloid to those atoms.", "Electrons between the atoms, as in an electride, count as an atom's unless the density has a maximum there."], "structure": {"cell": {"a": 3.719, "b": 4.504, "c": 10.491}, "sites": [["Y", "1a", 0, 0, 0], ["Y", "1b", 0, 0.5, 0.2819], ["Y", "1c", 0.5, 0, 0.5136], ["Y", "1d", 0.5, 0.5, 0.7818], ["Rh", "1a", 0, 0, 0.7348], ["Pd", "1b", 0, 0.5, 0.5586], ["Pd", "1c", 0.5, 0, 0.2296], ["Pd", "1d", 0.5, 0.5, 0.0615]], "relaxed_in": "r²SCAN", "starting_structure": "a calculated one from the Alexandria database"}, "values": {"mean_charges_e": {"Y": 1.64, "Rh": -1.78, "Pd": -1.59}, "mean_basin_volumes_Å3": {"Y": 16.0, "Rh": 28.2, "Pd": 27.8}}, "ground_state": {"method": "r²SCAN", "program": "our DFT code", "energy_above_hull_meV_per_atom": 11, "magnetic_order": "none"}, "run_times": {"this_property": ["Our DFT code, r²SCAN single point with Bader charges (8 atoms, 504 k-points): 45 s on 4 vCPUs (AMD EPYC)."]}}